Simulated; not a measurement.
{"material": "amorphous Si₂₄Ge₁₆S₄₄Se₁₆", "nominal_atomic_percent": {"Ge": 16.0, "S": 44.0, "Se": 16.0, "Si": 24.0}, "how_its_cells_were_made": "A learned potential (a NEP) cooled 6 melts of about 100 atoms (starting temperature 1200 K) at 0.7 K/ps, under 0.3 GPa, and another, PET-MAD, annealed them. VASP, in r²SCAN+rVV10 without spin, then relaxed each glass's atoms and volume at 0 K. The melts were cooled under a load, which was chosen to bring six trial glasses near their measured densities. So fast a quench leaves more disorder than a real glass has, and the composition may really crystallise or unmix.", "cell": "Number 6 of 6. One cell's values scatter about the glass's.", "atoms_in_the_cell": {"Ge": 16, "S": 44, "Se": 16, "Si": 24}, "structure": {"method": "A learned potential's quench, last relaxed in r²SCAN+rVV10 by our DFT code.", "cubic_cell_side_angstrom": 13.896, "positions_angstrom": {"Ge": [[10.62, 6.23, 6.88], [10.1, 2.63, 9.49], [12.58, 7.87, 7.25], [4.08, 5.08, 8.29], [13.16, 8.29, 1.56], [5.36, 1.83, 7.58], [8.42, 1.6, 0.82], [0.77, 10.96, 6.4], [1.88, 8.61, 1.82], [4.06, 9.99, 2.16], [1.25, 4.57, 1.41], [0.75, 8.46, 6.12], [9.0, 4.72, 12.42], [9.99, 9.54, 9.27], [1.81, 7.5, 4.08], [7.02, 8.48, 0.7]], "S": [[10.68, 10.68, 5.61], [7.19, 2.09, 3.03], [0.86, 4.52, 7.04], [6.01, 12.66, 10.54], [10.22, 0.21, 3.3], [5.36, 5.18, 10.22], [6.72, 1.88, 9.49], [11.12, 6.24, 11.69], [5.1, 9.37, 9.62], [7.76, 10.28, 11.87], [12.85, 13.86, 10.98], [8.97, 11.6, 8.79], [5.97, 11.0, 6.17], [2.83, 2.73, 5.16], [2.42, 0.09, 11.55], [4.25, 13.35, 4.69], [7.18, 12.54, 3.04], [0.67, 11.84, 13.51], [0.19, 4.9, 11.62], [3.1, 10.03, 4.33], [11.46, 0.31, 6.58], [9.02, 8.09, 7.35], [0.59, 1.48, 13.83], [2.33, 7.95, 7.62], [3.48, 6.19, 4.99], [13.54, 8.24, 13.1], [1.62, 10.25, 10.26], [3.4, 3.4, 12.55], [4.82, 4.33, 1.81], [2.47, 6.63, 0.65], [7.66, 0.17, 5.89], [7.99, 8.87, 4.11], [2.74, 11.57, 7.37], [6.15, 4.14, 7.16], [4.19, 10.28, 12.6], [9.06, 7.22, 1.2], [12.07, 3.89, 8.96], [0.79, 0.85, 7.5], [13.22, 7.64, 9.43], [2.62, 7.27, 10.88], [7.63, 5.44, 3.97], [11.56, 13.47, 0.27], [13.16, 11.45, 8.02], [12.28, 10.47, 1.89]], "Se": [[4.15, 0.97, 0.89], [9.76, 3.21, 5.37], [0.43, 5.39, 3.73], [9.89, 3.58, 1.51], [12.75, 5.17, 0.95], [0.32, 12.49, 4.61], [6.93, 2.72, 13.0], [13.2, 1.94, 4.15], [3.24, 2.67, 8.89], [5.89, 6.76, 13.1], [10.81, 2.85, 12.02], [9.13, 13.82, 11.59], [8.78, 4.85, 9.72], [11.38, 10.75, 12.16], [10.9, 7.19, 4.41], [5.34, 7.77, 2.58]], "Si": [[11.09, 1.44, 4.82], [4.62, 6.3, 0.98], [2.01, 4.7, 5.24], [3.93, 11.46, 5.65], [13.48, 0.37, 5.8], [1.86, 2.63, 7.09], [2.61, 1.49, 13.15], [11.62, 10.05, 7.52], [8.83, 7.09, 3.25], [8.06, 12.02, 10.62], [12.13, 4.46, 10.95], [8.19, 0.31, 3.85], [12.97, 6.25, 12.9], [8.69, 3.68, 3.39], [4.9, 2.99, 0.13], [3.39, 9.27, 10.89], [6.25, 12.71, 4.98], [0.5, 13.7, 12.47], [11.2, 13.0, 12.11], [1.32, 8.27, 9.46], [6.73, 3.96, 9.23], [5.77, 10.64, 11.19], [12.51, 11.53, 0.14], [9.63, 8.89, 5.46]]}}, "density": {"method": "The volume that VASP's r²SCAN+rVV10 gave after the learned potential's quench.", "known_error": "It was about 4% under the measured density in 32 chalcogenide glasses and films.", "g_per_cm3": 2.79}, "thermal_conductivity": {"method": "Calculated by the harmonic theory of Allen and Feldman, in r²SCAN+rVV10 without spin, by our plane-wave PAW DFT code. That relaxed the cell's atoms again at its volume, to 0.003 eV/Å, and found its force constants by perturbation theory, at 300 eV and Γ. They were interpolated to 4×4×4 wavevectors, with the long-ranged forces of the Born charges. A mode's diffusivity sums its couplings to the others by the heat flux, and we gave that sum's delta function a Gaussian's standard deviation of 0.65 meV, which is four spacings of the lower half of the modes. The modes have Bose–Einstein statistics, and the structure is frozen at every temperature. Anharmonicity, the long free paths of sound waves, any electrons' heat and a film's interfaces are left out.", "known_error": "It usually reads low, and it failed its check on changes. For about 35 chalcogenide glasses and films at room temperature, it gave a median of about 0.75 of the measured value, and 0.6 to 1.15 for eight in ten. Most bulk selenides read about 0.7, as did Ge₂Sb₂Te₅, the best-measured film, while one laboratory's films and two Te-rich glasses mostly read high. It followed the changes among bulk Ge–Ga–Se glasses, but among like tellurides it did worse than assuming none. Other temperatures are unchecked, and many such glasses soften or crystallise below 600 K.", "at_300_k_w_per_m_k": 0.196, "along_x_y_and_z_at_300_k_w_per_m_k": [0.273, 0.177, 0.139], "by_temperature_w_per_m_k": {"100 K": 0.159, "150 K": 0.176, "200 K": 0.186, "250 K": 0.192, "300 K": 0.196, "400 K": 0.201, "500 K": 0.203, "600 K": 0.205}}, "dielectric_response": {"method": "Perturbation theory in r²SCAN+rVV10 by our DFT code, on one shifted k-point, with the ions' part from the harmonic modes at Γ. One soft mode can dominate that part in a cell.", "known_error": "These weren't checked against measurements, and defect levels in a quenched cell's gap can inflate them. In 99 chalcogenide cells the electronic constant was a median 6% above that of a method in VASP, and the static one 9%.", "electronic_dielectric_constant": 5.07, "static_dielectric_constant": 8.53, "mean_born_charges_e": {"Ge": 1.59, "S": -1.42, "Se": -1.32, "Si": 2.43}}, "run_times": ["r²SCAN+rVV10 relaxation, perturbation theory with a field and Allen–Feldman sums in our DFT code (100 atoms): 573 s on 16 vCPUs (AMD EPYC)."]}